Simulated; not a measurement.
{"formula": "Mg4Pd2Ag3", "space_group": "P-3m1", "property": "optical response and colour of a metal", "method": {"name": "r²SCAN", "program": "dft", "known_error": "In our tests on 21 metals, its reflectance near 633 nm missed the measured one by 4 percentage points in the median, but by 19 to 28 in copper, TiN and AuAl₂, and in an earlier test by 38 in VN."}, "notes": ["The spectrum is that of independent particles, without local fields or spin–orbit coupling. The free electrons' damping isn't calculated, but taken as 0.1 eV. The transitions between bands are smeared by 0.1 eV, and their lifetimes, which would smooth peaks and dips, are left out.", "A reflectance is a flat surface's at normal incidence, and the colour is that of its mirror reflection in daylight. They and ε are means over polarisations. The film is free-standing and has that mean ε, and the sunlight is AM1.5G. The sphere is far smaller than the wavelength, and a value for a range is a mean over photon energy. The dip is the lowest clear local minimum from 390 to 750 nm, and its place is only rough.", "r²SCAN puts the filled d bands of Ag too high, so any transitions from them begin too low, in a true metal by some tenths of an eV.", "The lowest plasmon is taken as the first energy at which ε₁ rises through zero with an ε₂ under 2, or under 5 if that zero is sharp."], "values": {"unscreened_plasma_energy_of_free_electrons_eV": 7.71, "least_unscreened_plasma_energy_over_polarisations_eV": 7.62, "polarisation_of_plasmon_and_onset": "none, as they are those of the mean ε", "lowest_plasmon_eV": null, "interband_onset_eV": null, "reflectance_percent": {"450 nm": 43, "550 nm": 80, "633 nm": 90, "650 nm": 91}, "permittivity_at_633_nm": {"ε1": -14, "ε2": 2.8}, "dip_in_reflectance": {"wavelength_nm": 450, "reflectance_percent": 43}, "interband_ε2": {"0.5 eV": 52, "0.75 eV": 19, "1 eV": 8.3, "1.25 eV": 4.6, "1.5 eV": 3.1, "2 eV": 2.0, "3 eV": 8.0, "5 eV": 3.4}, "plasmonic_quality_−ε1/ε2_at_633_nm": 4.8, "colour_CIELAB": {"L*": 91, "a*": 2, "b*": 30, "C*": 30}, "sunlight_absorbed_by_an_opaque_piece_percent": 17, "daylight_through_a_10_nm_film_percent": 60, "width_of_hyperbolic_range_eV": 0.0, "absorption_of_a_small_sphere_in_water_um2_per_um3": {"400 to 700 nm": 34, "700 to 1350 nm": 0.99}, "mean_interband_ε2_from_800_to_2500_nm": 14}, "structure": {"cell": {"a": 4.529, "c": 8.568}, "sites": [["Mg", "2c", 0, 0, 0.3229], ["Mg", "2d", "1/3", "2/3", 0.1103], ["Pd", "2d", "1/3", "2/3", 0.7829], ["Ag", "1a", 0, 0, 0], ["Ag", "2d", "1/3", "2/3", 0.4435]], "relaxed_in": "r²SCAN", "starting_structure": "a calculated one from the Alexandria database"}, "ground_state": {"method": "r²SCAN", "program": "dft", "energy_above_hull_meV_per_atom": 38, "magnetic_order": "none"}, "notes_on_the_results": {"notes": ["The free electrons' plasma energy is 7.71 eV (7.8 across c and 7.6 along c). The mean ε₁ first rises through zero at 7.50 eV, but with an ε₂ of 2.1 that is too damped to count as a plasmon. With such a loss a zero counts only if its width is under a fifth of its energy, and this one's width is more than that energy. The mean ε has no plasmon up to 24 eV. By axis, the lowest plasmons are: none under 8 eV (a zero at 7.42 eV is too damped) across c and 7.73 eV along c.", "Up to 8 eV, the mean ε₂ of the transitions between bands has a local peak of 8.1 at 3.1 eV. It is already over 1 at 0.3 eV, the lowest energy that is looked at, so no onset is given.", "Between 0.5 and 5 eV, a small sphere of it in water absorbs with its most prominent peak at 2.48 eV, where its cross-section for each volume is 64 μm² per μm³ and ε is −4.5 + 3.6i for the polarisation that absorbs most. By 5 eV that cross-section has risen further, to 107. The sphere's plasmon needs ε₁ near −3.5 and a small ε₂.", "From 7.42 eV to 7.73 eV, ε₁ is negative for one polarisation and positive for another. But to count as hyperbolic it has to be larger in size than ε₂ in both, and no such range is 0.05 eV wide. Within that stretch it comes nearest at 7.57 eV, where ε is 0.07 + 2.1i across c and −0.06 + 2.0i along c."]}, "run_times": {"this_property": ["r²SCAN single point with independent-particle optics (9 atoms, 450 k-points, 126 bands, k·p interpolation between the k-points): 86 s on 4 vCPUs (AMD EPYC)."]}}